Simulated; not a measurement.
{"formula": "Fr2NaGdI6", "space_group": "Fm-3m", "property": "relaxed structure and formation energy", "method": {"name": "r²SCAN+rVV10", "program": "our DFT code", "known_error": "On compounds with a large volume per atom in our tests, it missed measured formation enthalpies by 0.06 eV per atom and volumes by 1.7% on average."}, "notes": ["DFT took every step of the relaxation. No distortion of lower symmetry was looked for, except any that an order of spins or orbitals brings, so the crystal may be unstable against one.", "The values with spin–orbit coupling rest on a further run, with no atom moved and the spins started along c. All the others leave it out. In our tests on six compounds, our DFT code and VASP differed by 0.01 eV per atom on average in the coupling's effect on the formation energy.", "The hull is built from a list of measured and predicted phases of these elements, in the same method. Most of those were relaxed by a learned potential and then loosely by DFT, which in a few left the potential's cell as it was.", "Our list of phases has no other structure of this formula, so none was compared.", "Nearly all the compounds of Fr from which the hull is built are copies of like elements' compounds, so a missing competing phase is likelier than usual.", "Francium has no stable isotope, so this crystal is radioactive.", "The gap of a halide in r²SCAN+rVV10 is typically 25 to 35% too narrow, by our tests.", "With spin–orbit coupling a gap in r²SCAN+rVV10 is usually too narrow, so it needn't be nearer the real one than the gap without.", "r²SCAN+rVV10 can choose the wrong magnetic order, or give one to a crystal that really has none."], "caution": "Some of these results are doubtful; see the notes after them.", "values": {"formation_energy_eV_per_atom": -1.661, "energy_above_hull_meV_per_atom": 2, "band_gap_eV": 2.65, "gap_is_direct": true, "least_direct_gap_eV": 2.65, "density_g_per_cm3": 5.1, "volume_Å3_per_atom": 45.16, "magnetic_order": "ferromagnetic", "kind_of_order_is_decided_in_this_method": false, "net_moment_μB_per_formula_unit": 7.0, "formation_energy_with_spin_orbit_eV_per_atom": -1.646, "band_gap_with_spin_orbit_eV": 2.3, "dimensions_of_bonding": 3, "is_polar": false, "nearest_neighbours_Å": {"Gd–I": 3.02, "Na–I": 3.07, "Fr–I": 4.31}, "neighbours": {"Fr": "12 I at 4.31 Å [FrI₁₂ cuboctahedron]", "Na": "6 I at 3.07 Å [NaI₆ octahedron]", "Gd": "6 I at 3.02 Å [GdI₆ octahedron]", "I": "1 Gd at 3.02 Å, 1 Na at 3.07 Å and 4 Fr at 4.31 Å"}, "lowest_mixture_of_other_formulas": [{"formula": "Fr3Gd2I9", "space_group": "P6_3/mmc", "share_of_atoms": 0.467, "formation_energy_eV_per_atom": -1.697, "structure_is_by_analogy": true}, {"formula": "Fr3GdI6", "space_group": "P4_2/m", "share_of_atoms": 0.333, "formation_energy_eV_per_atom": -1.729, "structure_is_by_analogy": true}, {"formula": "NaI", "space_group": "Fm-3m", "share_of_atoms": 0.2, "formation_energy_eV_per_atom": -1.472, "structure_is_from": "the Materials Project"}], "energy_above_that_mixture_meV_per_atom": 2}, "structure": {"cell": {"a": 12.179}, "sites": [["Fr", "8c", 0.25, 0.25, 0.25], ["Na", "4a", 0, 0, 0], ["Gd", "4b", 0.5, 0.5, 0.5], ["I", "24e", 0.252, 0, 0]], "relaxed_in": "r²SCAN+rVV10", "before_relaxation": {"source": "a guess, made by putting other elements into another crystal's structure, with its cell estimated from like compounds, by learned potentials and a fit to DFT's volumes", "space_group": "Fm-3m", "cell": {"a": 12.542}, "sites": [["Fr", "8c", 0.25, 0.25, 0.25], ["Na", "4a", 0, 0, 0], ["Gd", "4b", 0.5, 0.5, 0.5], ["I", "24e", 0.2538, 0, 0]]}}, "notes_on_the_results": {"notes": ["Another state ties with parallel spins, which are shown by convention.", "Through its 6 I, Na shares corners with 6 Gd. Through its 6 I, Gd shares corners with 6 Na. That count leaves out Fr.", "The formation energy is relative to bcc Fr (a calculated form, as the solid has never been made), bcc Na, ferromagnetic hcp Gd and solid I₂.", "The relaxed crystal is itself among the listed phases, one built by analogy with a form of Cs₂NaYI₆.", "The magnetic order is undecided, since the lowest states are too close to rank with confidence. The spins lie 8.6 Å or more apart and hardly couple, so they would be paramagnetic at all but the lowest temperatures.", "The band gap is direct, at Γ. Both edges of the gap belong to the minority spin."]}, "run_times": {"relaxation_and_ground_state": ["Our DFT code, r²SCAN+rVV10 single point, 5 runs (spin-polarised): from 45 s (10 atoms, 3×3×3 k-mesh, light settings) to 2.7 min (20 atoms, 16 k-points, light settings) on 4 vCPUs (Intel Xeon), summing to 8.4 min.", "Our DFT code, r²SCAN+rVV10 relaxation, 4 runs (spin-polarised): from 30 s (10 atoms, 5×5×5 k-mesh, 2 steps) to 60 s (10 atoms, 3×3×3 k-mesh, 8 steps) on 16 vCPUs, summing to 3.2 min.", "Our DFT code, r²SCAN+rVV10 single point with band energies (10 atoms, 108 k-points, bands at 22 k-points, spin-polarised): 29 s on 16 vCPUs (AMD EPYC).", "Our DFT code, r²SCAN+rVV10 single point with band energies, 2 runs (10 atoms, spin-polarised): 2.0 min (108 k-points, bands at 2 k-points) and 4.4 min (16 k-points, bands at 7 k-points) on 4 vCPUs (Intel Xeon).", "Our DFT code, r²SCAN+rVV10+SOC single point with band energies, 2 runs (10 atoms, 16 k-points): 72 s (bands at 7 k-points) and 6.5 min (with a search for the band edges over many further k-points) on 16 vCPUs.", "Together these used 4.0 vCPU-hours."]}}